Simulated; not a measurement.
{"step": "AlH2(CH3)* → AlH2* + CH3*", "face": "η₂-CuAl(001)", "about": "Part of a network of reactions for the thermal atomic layer deposition of CuAl on itself. The slab was cut from the crystal at rev-vdW-DF2's lattice (a = 12.064, b = 4.085, c = 6.914 Å), and is 11.3 Å thick, with its lowest 70% of atoms held and Al and Cu outermost. That cell is monoclinic, with β = 124.9°. In rev-vdW-DF2 it had the lowest surface energy of 43 endings of 6 low-index faces that aren't polar, each in its smallest cell, at chemical potentials midway between those of the film's equilibria with its two neighbouring solids. In rev-vdW-DF2's tests of this slab with Cl, CO and an adatom, a finer k-mesh than the energies' moved an energy of adsorption by up to 0.02 eV (1.6%), a wider cell (where the site was the same) by 0.01 eV (1.1%), and more held layers by 0.05 eV (3.6%), where the percentages are of those energies' mean size. The film is taken to be this form of the crystal, though it may grow in another, or be amorphous.", "method": "Plane-wave PAW DFT in our DFT code. rev-vdW-DF2 made the structures and vibrations, from starts that learned potentials proposed, and r²SCAN+rVV10, optB88-vdW and RPBE are single points on those structures. optB88-vdW is close kin to rev-vdW-DF2, so their agreement shows little, and RPBE has no dispersion, so it binds large fragments too weakly. A star marks what is adsorbed. Each fragment is alone in its cell on a clean face, where a film that grows is crowded and rough. Energies are electronic, with no zero-point energy unless they say so. The slab is Al60Cu55, with its lowest 80 atoms held, in a cell of 1.23 nm² by 27.5 Å, with a dipole correction. Its k-mesh is 2×2 shifted for structures and 3×3 shifted for energies, which are extrapolated from a Gaussian smearing of 0.2 eV. Each energy had a search for lower electronic states. rev-vdW-DF2's also tested for a magnet, and the other methods have spin only where it found one. Wavenumbers are with the slab held still, so by the reduced mass the stretch of a bond to one of its atoms is too low, by up to about half where that atom is much the lighter. Reactants and products are each at their lowest found, and apart, from runs that aren't among those timed here. Free molecules and solids were relaxed in rev-vdW-DF2 too, in cells and meshes of their own, and each method has one cutoff for them and the slab. Atoms count as bonded within 1.22 times the sum of their covalent radii plus 0.1 Å, and hollows of different stacking aren't told apart.", "search": "The learned potential PET-MAD began 18 scans and 40 guesses with the bonds half made, and refined the lowest, which it also tried at 24 other places. Another learned potential climbed from 32 copies of the lowest tops. DFT tried 3 of the lowest paths, and a lower one may exist. Moves between sites and conformers are taken to be faster than the step. One calculator jumped between all these structures, which is the likely cause of any warning on its trajectory's energy.", "known_errors": ["Against 15 barriers of small molecules on Ru, Rh, Ir and NiAl, derived from measurements (three are those of functionals that match molecular beams, one of them RPBE), the mean absolute error was 0.41 eV (46% of the mean size) in rev-vdW-DF2, 0.50 (55%) in r²SCAN+rVV10, 0.35 (39%) in optB88-vdW and 0.16 (18%) in RPBE. On average rev-vdW-DF2 put the 7 from the gas 0.56 eV (77%) too low, the 5 splittings on the surface 0.29 eV (31%) too low and the 3 recombinations 0.28 eV (22%) too high. In rev-vdW-DF2, 29 differences between them of over 0.2 eV (0.87 on average) were 58% off, and 86% had the right sign. So rev-vdW-DF2 missed our pass mark (0.2 eV and 25%, with differences under 50% off and 85% right in sign). RPBE met it. Trends between faces are barely tested. No measured case had a halogen, a precursor or a large ligand, or was on Mo or a silicide.", "In all 26 whole reactions that were checked against tabulated enthalpies (of metal halides, carbonyls and RuO₄), all four methods put the way from the gaseous precursor to the film too far uphill, by a mean 1.6 to 1.9 eV a molecule (47% to 57% of the mean size). Their spread doesn't show this error, and how it's shared among the steps is unknown.", "A random 162 steps were searched again on PET-MAD alone, about three times as hard and from another seed. In rev-vdW-DF2 its top was over 0.1 eV lower (about 14% of a typical barrier) in 24, and that much higher in 11. Only 10 of the lower ones were converged saddles that lead to the products, and those were at most 0.5 eV lower.", "As a test of the program alone, VASP made r²SCAN+rVV10 single points on the same structures for 1099 steps of smaller fragments without spin. Its barriers differed from our DFT code's by a mean 0.004 eV (0.6% of their mean size), and by at most 0.03."], "outcome": "The top is a saddle that was converged on DFT's forces, with a negative curvature along its mode. DFT relaxations from its two sides gave the structures before and after it. Those could stop at 0.05 eV/Å, so either may be a shelf and no true minimum.", "top_above_the_reactants_eV": {"rev-vdW-DF2": 0.77, "r²SCAN+rVV10": 0.8, "optB88-vdW": 0.84, "RPBE": 0.96, "range": "0.19 eV, 23% of their mean size (0.07 eV without RPBE)"}, "top_above_the_free_molecule_eV": {"rev-vdW-DF2": -1.45, "r²SCAN+rVV10": -1.67, "optB88-vdW": -1.39, "RPBE": -0.76, "range": "0.91 eV, 69% of their mean size (0.28 eV without RPBE)", "signs": "agree"}, "reaction_energy_eV": {"rev-vdW-DF2": 0.14, "r²SCAN+rVV10": 0.24, "optB88-vdW": 0.12, "RPBE": 0.27, "range": "0.15 eV, 78% of their mean size (0.12 eV without RPBE)", "signs": "agree"}, "rates": {"about": "By transition-state theory, at kT/h over the highest in free energy of the top and the two sides, with no tunnelling, diffusion or count of equivalent paths. Where two fragments meet, a constant is per site, and is to be multiplied by both coverages. The adsorbate's atoms vibrate harmonically on a rigid slab, with imaginary modes and those under 50 cm⁻¹ raised to that, which understates the entropy of what is loosely bound.", "°C": [200, 300, 400], "forward": {"rev-vdW-DF2_zero_point_change_to_the_top_eV": -0.04, "rev-vdW-DF2_prefactor_over_the_top_at_300_°C_per_s": "7.1e+11", "log10_rate_constant_per_s": {"rev-vdW-DF2": [4.1, 5.5, 6.5], "r²SCAN+rVV10": [3.8, 5.2, 6.2], "optB88-vdW": [3.4, 4.8, 5.9], "RPBE": [2.0, 3.8, 5.0], "range": [2.1, 1.7, 1.5], "range_without_RPBE": [0.7, 0.7, 0.6]}}, "backward": {"rev-vdW-DF2_zero_point_change_to_the_top_eV": -0.01, "rev-vdW-DF2_prefactor_over_the_top_at_300_°C_per_s": "1.0e+12", "log10_rate_constant_per_s": {"rev-vdW-DF2": [5.5, 6.6, 7.4], "r²SCAN+rVV10": [6.1, 7.2, 7.9], "optB88-vdW": [4.5, 5.8, 6.7], "RPBE": [4.8, 6.0, 6.9], "range": [1.6, 1.4, 1.2], "range_without_RPBE": [1.6, 1.4, 1.2]}}, "from_the_gas": {"about": "Of an ideal gas that is trapped at every collision, and then either leaves or takes this step, on 15 sites a nm².", "collisions_per_site_and_s_at_10_Pa": [12000.0, 11000.0, 10000.0], "log10_chance_per_collision": {"rev-vdW-DF2": [0.0, 0.0, 0.0], "r²SCAN+rVV10": [0.0, 0.0, 0.0], "optB88-vdW": [0.0, 0.0, 0.0], "RPBE": [0.0, -0.1, -0.3], "range": [0.0, 0.1, 0.3], "range_without_RPBE": [0.0, 0.0, 0.0]}}}, "in_rev-vdW-DF2": {"apart": {"AlH2(CH3)*": "Al to 3 Al and 1 Cu; H to 1 Al (×2)", "AlH2*": "Al to 3 Al and 2 Cu; H to 1 Al (×2)", "CH3*": "C to 1 Al"}, "along_the_path": {"before": {"eV_against_the_top_on_the_structures_mesh": -0.27, "parting_Al1–C2_Å": 1.97, "bonded": "Al to 3 Al and 2 Cu; H to 1 Al; H to 1 Cu"}, "top": {"eV_against_the_top_on_the_structures_mesh": 0.0, "parting_Al1–C2_Å": 2.06, "bonded": "Al to 3 Al and 2 Cu; H to 1 Al; H to 1 Cu"}, "after": {"eV_against_the_top_on_the_structures_mesh": -0.18, "parting_Al1–C2_Å": 2.91, "bonded": "Al to 3 Al and 2 Cu; C to 1 Al; H to 1 Al; H to 1 Cu"}}, "at_the_top": {"bonds_to_the_slab_Å": {"Al1–Cu(s)": [2.57, 2.64], "Al1–Al(s)": [2.64, 2.68, 2.7], "H6–Al(s)": [1.75], "H7–Cu(s)": [1.63]}, "own_bonds_Å": {"Al1–C2": 2.06, "C2–H3": 1.11, "C2–H4": 1.1, "C2–H5": 1.11, "Al1–H6": 1.81, "Al1–H7": 1.84}, "bader_charge_e": -0.37, "bader_charges_e": {"Al1": 1.72, "C2": -0.78, "H3": 0.02, "H4": 0.01, "H5": -0.0, "H6": -0.82, "H7": -0.51}, "work_function_eV": {"clean": 4.09, "with_it": 4.06}, "d_band_centre_of_the_bonded_atoms_when_clean_eV": -3.68, "largest_move_of_a_slab_atom_Å": 0.32, "wavenumbers_cm-1": "87i 132 136 187 204 241 487 510 526 648 726 914 1047 1166 1215 1359 1380 1384 2881 2924 3009", "structure_Å": "Al1 0.00 0.00 1.43; C2 1.58 -0.90 2.39; H3 1.26 -0.60 3.42; H4 1.56 -2.00 2.35; H5 2.62 -0.54 2.34; H6 -1.51 0.97 1.64; H7 0.78 1.65 1.64; Cu(s) -0.08 0.02 -1.22; Al(s) -1.57 1.72 0.06; Al(s) 2.18 -0.39 -0.08; Cu(s) 1.05 1.90 0.06; Al(s) -1.27 -1.98 0.23"}}, "notes": ["No barrier was sought between the gas and its adsorbed state."], "run_times": ["a search for a fragment's poses with the learned potential PET-MAD (122 atoms): 301 s on 16 vCPUs (Intel Xeon).", "a search for a step's saddles with the learned potential PET-MAD (122 atoms): 1,545 s on 16 vCPUs (AMD EPYC).", "rev-vdW-DF2 search for a saddle and its ends in our DFT code, with the learned potential PET-MAD choosing the steps (122 atoms): 1,055 s on 16 vCPUs (AMD EPYC).", "rev-vdW-DF2 relaxation of a slab in our DFT code (115 atoms): 109 s on 16 vCPUs (Intel Xeon).", "rev-vdW-DF2 single point on a slab in our DFT code, with a search for lower electronic states, 3 runs (115 to 122 atoms): 61 to 746 s each on 16 vCPUs (Intel Xeon).", "r²SCAN+rVV10 single point on a slab in our DFT code, with a search for lower electronic states, 2 runs (115 to 122 atoms): 171 to 555 s each on 16 vCPUs (AMD EPYC, Intel Xeon).", "optB88-vdW single point on a slab in our DFT code, with a search for lower electronic states, 2 runs (115 to 122 atoms): 122 to 266 s each on 16 vCPUs (Intel Xeon).", "RPBE single point on a slab in our DFT code, with a search for lower electronic states, 2 runs (115 to 122 atoms): 43 to 66 s each on 16 vCPUs (AMD EPYC).", "searches for saddles and their ends with a learned potential, and not DFT (122 atoms): 44 s on one shared H100.", "rev-vdW-DF2 force constants of an adsorbate by finite differences in our DFT code, 2 runs (122 atoms): 725 to 1,099 s each on 16 vCPUs (Intel Xeon)."]}